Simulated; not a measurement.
{"formula": "Ca2ScAu4Ga3", "space_group": "P-4m2", "property": "Bader charges", "method": {"name": "r²SCAN, with Bader's analysis of the density", "program": "our DFT code", "known_error": "In our tests on over 100 crystals, our DFT code's and VASP's mean charges of an element differed by 0.01 e in the median, and by about 0.3 e at most, in perchlorates, where our DFT code's match a calculation with all the electrons."}, "notes": ["Sites are numbered by element in the order of the structure's list, and are given only where an element's atoms differ by 0.05 e or more.", "A Bader charge is not an oxidation state: in a salt it's usually smaller, and in an alloy it also counts how the atoms share the space.", "Our own script averages the atoms' charges, and gives any maximum of the density on a bond between two like atoms of a non-metal or metalloid to those atoms.", "Electrons between the atoms, as in an electride, count as an atom's unless the density has a maximum there.", "The values leave out spin–orbit coupling."], "values": {"mean_charges_e": {"Ca": 1.45, "Sc": 1.56, "Au": -1.25, "Ga": 0.18}, "charges_of_unlike_sites_e": {"Au1": -0.89, "Au2": -0.86, "Au3": -1.63, "Ga1": -0.1, "Ga2": 0.32}, "mean_basin_volumes_Å3": {"Ca": 14.7, "Sc": 12.2, "Au": 28.7, "Ga": 18.0}}, "structure": {"cell": {"a": 4.345, "c": 11.13}, "sites": [["Ca", "2g", 0, 0.5, 0.2689], ["Sc", "1a", 0, 0, 0], ["Au", "1c", 0.5, 0.5, 0.5], ["Au", "1d", 0, 0, 0.5], ["Au", "2g", 0, 0.5, 0.8513], ["Ga", "1b", 0.5, 0.5, 0], ["Ga", "2g", 0, 0.5, 0.6274]], "relaxed_in": "r²SCAN", "starting_structure": "a calculated one from the Alexandria database"}, "ground_state": {"method": "r²SCAN", "program": "our DFT code", "energy_above_hull_meV_per_atom": 99, "magnetic_order": "none"}, "run_times": {"this_property": ["Our DFT code, r²SCAN single point with Bader charges (10 atoms, 384 k-points): 69 s on 4 vCPUs (Intel Xeon)."]}}